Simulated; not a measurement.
{"formula": "C3H5N5O", "space_group": "P2_1/c", "property": "Bader charges", "method": {"name": "r²SCAN+rVV10, with Bader's analysis of the density", "program": "our DFT code", "known_error": "In our tests on over 100 crystals, our DFT code's and VASP's mean charges of an element differed by 0.01 e in the median, and by about 0.3 e at most, in perchlorates, where our DFT code's match a calculation with all the electrons."}, "notes": ["Sites are numbered by element in the order of the structure's list, and are given only where an element's atoms differ by 0.05 e or more.", "A Bader charge is not an oxidation state: in a salt it's usually smaller, and in an alloy it also counts how the atoms share the space.", "Our own script averages the atoms' charges, and gives any maximum of the density on a bond between two like atoms of a non-metal or metalloid to those atoms.", "The remaining notes are on the crystal's structure and ground state.", "In a crystal of molecules, the gap in r²SCAN+rVV10 was typically 35 to 45% narrower than by G₀W₀ in our tests."], "values": {"mean_charges_e": {"C": 1.84, "H": 0.51, "O": -1.28, "N": -1.36}, "charges_of_unlike_sites_e": {"C1": 1.7, "C2": 1.8, "C3": 2.03, "N1": -1.32, "N2": -1.43, "N3": -1.33, "N4": -1.37, "N5": -1.33}, "mean_basin_volumes_Å3": {"C": 5.0, "H": 2.5, "O": 16.0, "N": 16.2}}, "structure": {"cell": {"a": 4.714, "b": 9.59, "c": 11.639, "beta": 106.87}, "sites": [["C", "4e", 0.1998, 0.2257, 0.3736], ["C", "4e", 0.261, 0.5115, 0.871], ["C", "4e", 0.2645, 0.7336, 0.3883], ["H", "4e", 0.0995, 0.1506, 0.0759], ["H", "4e", 0.0454, 0.6221, 0.9673], ["H", "4e", 0.1531, 0.5314, 0.3951], ["H", "4e", 0.4784, 0.0793, 0.2618], ["H", "4e", 0.5163, 0.6014, 0.779], ["O", "4e", 0.4762, 0.715, 0.3467], ["N", "4e", 0.1029, 0.6307, 0.414], ["N", "4e", 0.1415, 0.1017, 0.4055], ["N", "4e", 0.1839, 0.6334, 0.9142], ["N", "4e", 0.2352, 0.1575, 0.8525], ["N", "4e", 0.4381, 0.5101, 0.8019]], "relaxed_in": "r²SCAN+rVV10", "starting_structure": "a measured one from the Crystallography Open Database"}, "ground_state": {"method": "r²SCAN+rVV10", "program": "our DFT code", "energy_above_hull_meV_per_atom": 77, "magnetic_order": "none"}, "notes_on_the_results": {"notes": ["The remaining notes are on the crystal's structure and ground state.", "Its volume ends 5% smaller than in the measured structure from which it began. The calculation leaves out thermal and zero-point expansion."]}, "run_times": {"this_property": ["Our DFT code, r²SCAN+rVV10 single point with Bader charges (56 atoms, 84 k-points): 29 s on 16 vCPUs (AMD EPYC)."]}}